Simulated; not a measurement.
{"material": "amorphous SiO₂/largely crystalline HfO₂ with an oxide layer of 50% Ce and 50% Sc", "family": "dipole layers between amorphous silica and largely crystalline hafnia", "design": {"dopant": "Sc", "codopant": "Ce", "share": 50}, "added_cations_1e14_per_cm2": {"Ce": 3.63, "Sc": 3.63}, "method": "Learned potentials made this structure. NEP89 quenched the two films, and PET-MAD relaxed them, and then, with every mass set to 25 u, melted the middle of the stack at 5000 K, held it at 3200 K for 4.5 ps, cooled it to 1400 K in 9 ps and then to 100 K, and relaxed it. r²SCAN at 500 eV (PAW, Γ point, dipole correction) then relaxed it for up to 12 steps, towards 0.12 eV/Å. Atoms tagged 0 stayed where the potentials put them, and those tagged 2 moved as one body. The undoped stacks' and crystalline oxides' values were calculated beforehand in the DFT code, with the same PAW files. A threshold shift is the vacuum step of a blank, which is the same stack with a layer of HfO₂, less this stack's.", "check_against_measurements": "This method missed its check: for six elements, differences between mean shifts were 0.32 V off, where 0.25 was allowed and predicting no change gives 0.44. That supports a large change's direction, and not its size. The other quantities are unchecked. No measured shift was compared for Ce. Measured with Sc alone, in other stacks: −0.05 V for a whole film of its oxide, with fixed charge taken out (Adachi et al., ECS Transactions 11(4), 157, 2007).", "limits": "There is no silicon channel, gate metal or fixed charge, and the layer was put at the interface by hand. The potentials have no explicit long-range electrostatics. PET-MAD's energies favour large dipoles more than r²SCAN's do, so it probably exaggerates differences between layers. The slab's free faces can set its gap. The melt's height is fixed by an assumed volume for each oxide, which the added thickness mostly repeats.", "note": "This is one small glass. Its step scatters from glass to glass by 0.6 to 1.2 V, depending on the layer, so only the mean of many is a prediction. A state's shares are as the DFT code divides it among the atoms, and another division would give other shares.", "zero_of_the_shifts": "The blank only adds HfO₂ to HfO₂, which should shift nothing, yet its vacuum step lies 0.26 ± 0.05 V from that of the stack with no layer, for an unknown cause. So the zero of these shifts is unsure by about that much, and those from the blank were mostly more negative than the measured ones.", "threshold_shift_of_all_cells_V": {"mean": -0.417, "standard_error": 0.062, "cells": 126, "mean_from_the_stack_with_no_layer": -0.152}, "r2SCAN": {"vacuum_step_hafnia_less_silica_eV": -0.973, "slab_gap_eV": 1.393, "highest_filled_state_shares": {"Si": 0.0, "O": 0.92, "Hf": 0.03, "Ce": 0.03, "Sc": 0.01}, "lowest_empty_state_shares": {"Si": 0.0, "O": 0.04, "Hf": 0.0, "Ce": 0.96, "Sc": 0.0}, "threshold_shift_V": -0.806, "largest_force_left_eV_per_angstrom": 0.37, "dopants": {"Ce": {"effective_coordination_number": 5.31, "oxygen_bond_angstrom": 2.255, "share_of_its_oxygens_on_Si": 0.35, "share_of_its_oxygens_on_Hf": 0.7}, "Sc": {"effective_coordination_number": 4.66, "oxygen_bond_angstrom": 2.081, "share_of_its_oxygens_on_Si": 0.26, "share_of_its_oxygens_on_Hf": 0.79}}, "Si_O_Si_bridges": 40, "oxygens_on_one_Si": 16, "O_O_bonds": 0}, "structure_from_the_learned_potentials": {"cell_angstrom": [10.5, 10.5, 29.0], "elements": "Si O O Si O O O O O O O O O O Si O O O O Si O Si O Si O O O Si O O Si O Si Si O O O O O Si O O Si Si Si Si Si O O O O O O Si Si O O O Si Si Si Si O O O O O O Si Si O O O O O Hf O O Hf Hf O O O Hf Hf O Hf O Hf O O Hf O O O O O O O O O O Hf Hf O Hf O Hf Hf Hf O O Hf O O O O O O O O Hf O O O O O O Hf O O Hf O Hf Hf O Hf O Hf Hf Hf O O O O O Ce Sc Ce Ce O O Sc O O O O Sc Ce O O O O O Sc O", "tags": "0110000011001011011111110101001001100110111010111110011011000011000001101222211212122212221112222212212111211111211122111211212112221111222121221111111111111111111111", "positions_angstrom": [[5.218, 5.362, 8.022], [10.252, 9.243, 15.284], [8.279, 3.789, 9.194], [4.324, 3.213, 6.133], [1.137, 1.319, 5.948], [6.629, 0.207, 6.151], [0.399, 10.289, 8.103], [4.559, 6.758, 7.463], [0.416, 4.433, 9.515], [5.391, 4.662, 17.769], [2.836, 3.386, 5.491], [2.194, 7.564, 6.679], [1.081, 8.165, 9.724], [7.838, 1.337, 8.268], [0.982, 2.938, 9.269], [9.009, 6.035, 10.2], [4.456, 1.588, 6.262], [9.417, 9.22, 10.29], [5.694, 6.951, 11.849], [6.2, 2.661, 11.593], [5.522, 5.512, 9.568], [4.302, 9.918, 9.454], [3.222, 0.369, 10.172], [7.3, 9.321, 13.947], [0.028, 6.51, 5.53], [0.569, 8.856, 12.569], [10.154, 7.907, 7.684], [9.423, 5.882, 11.783], [5.563, 3.87, 5.257], [4.366, 4.037, 7.555], [2.799, 6.739, 16.485], [4.326, 9.26, 6.31], [7.028, 4.199, 5.958], [9.413, 4.922, 9.119], [8.988, 7.353, 12.379], [3.38, 8.829, 8.675], [7.637, 2.713, 6.167], [5.171, 9.192, 10.608], [2.846, 1.526, 12.534], [1.472, 2.885, 6.227], [3.568, 5.55, 11.274], [5.882, 9.255, 13.154], [5.021, 8.437, 12.067], [0.607, 7.782, 6.36], [1.991, 2.112, 13.77], [0.201, 0.11, 6.481], [9.541, 8.874, 11.946], [6.084, 4.343, 11.778], [8.495, 9.751, 12.869], [6.459, 2.308, 13.126], [3.464, 8.362, 12.54], [1.792, 2.91, 7.819], [9.182, 0.542, 6.17], [5.167, 5.576, 11.146], [8.454, 2.22, 9.472], [9.522, 5.233, 7.58], [4.79, 2.269, 10.901], [2.132, 2.691, 10.353], [10.381, 8.952, 8.916], [7.81, 1.194, 6.666], [5.103, 0.162, 6.703], [3.623, 8.076, 7.249], [10.11, 2.01, 9.518], [7.458, 2.024, 10.748], [5.194, 0.178, 8.311], [0.514, 9.245, 5.646], [6.644, 5.122, 7.254], [0.252, 3.848, 5.754], [9.777, 5.136, 5.993], [3.258, 1.748, 10.996], [3.064, 2.642, 14.909], [8.309, 4.967, 5.271], [5.726, 10.044, 17.907], [5.497, 8.538, 21.919], [5.499, 5.82, 21.734], [2.001, 7.074, 23.316], [2.0, 5.82, 21.734], [3.57, 1.904, 20.018], [0.195, 8.482, 17.579], [5.495, 1.818, 23.308], [7.191, 10.023, 20.119], [3.746, 0.526, 23.672], [0.495, 5.774, 14.827], [7.246, 9.656, 22.204], [0.248, 4.411, 22.222], [1.995, 3.294, 21.926], [4.261, 3.955, 16.104], [7.244, 2.966, 23.742], [8.994, 1.819, 23.31], [8.997, 3.297, 21.929], [5.936, 4.656, 15.142], [10.295, 3.988, 14.944], [10.441, 7.166, 19.238], [7.246, 8.22, 23.738], [1.991, 0.57, 21.721], [9.001, 5.825, 21.74], [8.994, 0.572, 21.721], [1.999, 8.541, 21.918], [9.255, 7.24, 16.775], [0.245, 2.965, 23.743], [5.496, 0.568, 21.72], [3.216, 5.512, 15.532], [3.747, 4.408, 22.214], [2.033, 0.118, 19.478], [2.049, 8.549, 18.745], [5.418, 5.672, 19.59], [3.749, 8.222, 23.737], [1.934, 6.656, 19.688], [8.877, 0.32, 19.497], [5.286, 0.254, 16.126], [6.272, 7.154, 18.482], [9.076, 9.681, 17.84], [5.498, 7.072, 23.317], [4.16, 7.592, 16.755], [3.641, 4.627, 20.108], [0.56, 4.652, 19.989], [7.244, 0.524, 23.677], [3.751, 5.777, 23.689], [1.685, 7.857, 15.975], [8.441, 4.95, 17.796], [3.873, 9.759, 20.146], [3.748, 9.657, 22.2], [7.233, 4.789, 20.081], [0.84, 3.17, 13.45], [7.248, 5.777, 23.694], [2.185, 6.004, 17.84], [8.998, 8.543, 21.926], [0.136, 9.904, 20.072], [2.252, 1.38, 16.529], [5.498, 3.293, 21.923], [0.255, 5.778, 23.698], [1.994, 1.818, 23.309], [0.983, 1.812, 19.237], [2.252, 3.291, 19.376], [5.214, 0.768, 19.604], [2.9, 3.156, 17.487], [0.249, 9.659, 22.202], [0.243, 0.524, 23.678], [9.0, 7.076, 23.323], [7.344, 3.973, 13.928], [7.247, 4.411, 22.22], [6.664, 2.106, 19.433], [3.745, 2.966, 23.738], [0.252, 8.222, 23.736], [7.072, 10.448, 15.122], [8.828, 1.694, 17.961], [2.03, 7.135, 11.273], [4.425, 8.479, 18.486], [9.51, 0.717, 16.07], [7.24, 3.211, 17.818], [3.944, 7.096, 19.824], [8.757, 4.65, 12.569], [9.243, 5.581, 19.571], [0.471, 2.584, 16.241], [3.463, 10.393, 15.388], [8.526, 2.784, 15.055], [0.533, 5.864, 11.921], [1.703, 9.342, 14.446], [7.159, 6.503, 16.562], [5.471, 2.157, 16.478], [8.461, 5.396, 15.041], [0.962, 10.492, 17.266], [3.442, 0.509, 17.938], [7.571, 7.931, 14.731], [9.664, 7.178, 14.813], [1.261, 0.82, 14.523]]}, "structure_after_r2SCAN": {"cell_angstrom": [10.5, 10.5, 29.0], "elements": "Si O O Si O O O O O O O O O O Si O O O O Si O Si O Si O O O Si O O Si O Si Si O O O O O Si O O Si Si Si Si Si O O O O O O Si Si O O O Si Si Si Si O O O O O O Si Si O O O O O Hf O O Hf Hf O O O Hf Hf O Hf O Hf O O Hf O O O O O O O O O O Hf Hf O Hf O Hf Hf Hf O O Hf O O O O O O O O Hf O O O O O O Hf O O Hf O Hf Hf O Hf O Hf Hf Hf O O O O O Ce Sc Ce Ce O O Sc O O O O Sc Ce O O O O O Sc O", "tags": "0110000011001011011111110101001001100110111010111110011011000011000001101222211212122212221112222212212111211111211122111211212112221111222121221111111111111111111111", "positions_angstrom": [[5.218, 5.362, 8.022], [10.652, 9.476, 15.087], [8.262, 3.802, 9.191], [4.324, 3.213, 6.133], [1.137, 1.319, 5.948], [6.629, 0.207, 6.151], [0.399, 10.289, 8.103], [4.559, 6.758, 7.463], [0.383, 4.436, 9.534], [5.945, 4.962, 17.507], [2.836, 3.386, 5.491], [2.194, 7.564, 6.679], [1.058, 8.191, 9.761], [7.838, 1.337, 8.268], [0.976, 2.957, 9.265], [8.977, 6.188, 9.998], [4.456, 1.588, 6.262], [9.377, 9.325, 10.188], [5.674, 7.044, 11.87], [6.225, 2.756, 11.567], [5.495, 5.582, 9.566], [4.29, 9.934, 9.438], [3.225, 0.414, 10.137], [7.484, 9.568, 13.826], [0.028, 6.51, 5.53], [0.576, 8.854, 12.442], [10.154, 7.907, 7.684], [9.365, 6.062, 11.574], [5.563, 3.87, 5.257], [4.366, 4.037, 7.555], [3.384, 7.106, 16.245], [4.326, 9.26, 6.31], [7.028, 4.199, 5.958], [9.397, 4.93, 9.099], [8.912, 7.509, 12.195], [3.38, 8.829, 8.675], [7.637, 2.713, 6.167], [5.15, 9.236, 10.609], [2.994, 1.612, 12.482], [1.472, 2.885, 6.227], [3.559, 5.663, 11.303], [6.061, 9.389, 13.076], [5.088, 8.559, 12.102], [0.607, 7.782, 6.36], [2.276, 2.404, 13.698], [0.201, 0.11, 6.481], [9.572, 8.992, 11.803], [6.058, 4.427, 11.74], [8.651, 9.984, 12.73], [6.532, 2.458, 13.116], [3.549, 8.602, 12.678], [1.792, 2.91, 7.819], [9.182, 0.542, 6.17], [5.156, 5.671, 11.147], [8.457, 2.231, 9.466], [9.522, 5.233, 7.58], [4.848, 2.332, 10.822], [2.155, 2.738, 10.328], [10.381, 8.952, 8.916], [7.81, 1.194, 6.666], [5.103, 0.162, 6.703], [3.623, 8.076, 7.249], [10.111, 2.02, 9.505], [7.478, 2.061, 10.758], [5.194, 0.178, 8.311], [0.514, 9.245, 5.646], [6.644, 5.122, 7.254], [0.252, 3.848, 5.754], [9.777, 5.136, 5.993], [3.318, 1.814, 10.922], [3.435, 2.928, 14.765], [8.309, 4.967, 5.271], [6.263, 10.434, 17.651], [6.007, 8.811, 21.586], [6.008, 6.092, 21.402], [2.51, 7.346, 22.984], [2.509, 6.093, 21.402], [4.12, 2.26, 19.747], [0.656, 8.741, 17.276], [6.005, 2.091, 22.975], [7.681, 10.098, 19.812], [4.255, 0.798, 23.34], [0.94, 6.161, 14.546], [7.756, 9.928, 21.872], [0.757, 4.684, 21.889], [2.504, 3.566, 21.593], [4.704, 4.269, 15.865], [7.754, 3.238, 23.409], [9.504, 2.091, 22.978], [9.507, 3.569, 21.597], [6.411, 5.026, 14.961], [10.661, 4.391, 14.798], [10.961, 7.412, 18.939], [7.756, 8.492, 23.406], [2.5, 0.842, 21.388], [9.511, 6.097, 21.408], [9.504, 0.844, 21.389], [2.509, 8.813, 21.585], [9.727, 7.462, 16.46], [0.754, 3.237, 23.411], [6.005, 0.84, 21.388], [3.772, 5.899, 15.252], [4.257, 4.681, 21.882], [2.538, 0.318, 19.095], [2.516, 8.847, 18.484], [5.945, 5.942, 19.302], [4.258, 8.494, 23.404], [2.508, 7.021, 19.399], [9.222, 0.589, 19.182], [5.537, 0.664, 15.962], [6.884, 7.426, 18.262], [9.507, 9.921, 17.533], [6.008, 7.344, 22.984], [4.764, 7.936, 16.544], [4.162, 4.948, 19.785], [1.013, 4.837, 19.695], [7.754, 0.796, 23.345], [4.26, 6.049, 23.357], [2.25, 8.196, 15.764], [9.025, 5.125, 17.438], [4.413, 10.064, 19.776], [4.258, 9.929, 21.868], [7.749, 4.993, 19.722], [1.194, 3.513, 13.322], [7.758, 6.05, 23.362], [2.763, 6.35, 17.579], [9.508, 8.815, 21.594], [0.62, 10.295, 19.733], [2.441, 1.895, 16.485], [6.007, 3.565, 21.59], [0.765, 6.05, 23.365], [2.504, 2.091, 22.976], [1.695, 2.084, 18.573], [2.747, 3.624, 19.162], [5.7, 1.121, 19.335], [3.42, 3.628, 17.294], [0.759, 9.931, 21.87], [0.752, 0.796, 23.345], [9.51, 7.348, 22.99], [7.644, 4.064, 13.761], [7.756, 4.683, 21.887], [7.447, 2.153, 19.249], [4.255, 3.238, 23.406], [0.762, 8.494, 23.404], [7.348, 10.729, 14.956], [9.333, 1.924, 17.572], [2.071, 7.278, 11.375], [5.271, 8.736, 18.274], [9.833, 0.868, 15.743], [7.756, 3.459, 17.604], [4.508, 7.413, 19.55], [8.731, 4.744, 12.214], [9.77, 5.844, 19.24], [0.874, 3.145, 16.136], [3.868, 10.642, 15.028], [8.945, 3.0, 14.832], [0.464, 6.045, 11.765], [2.32, 9.691, 14.342], [7.647, 6.717, 16.253], [5.992, 2.561, 16.237], [8.905, 5.655, 14.668], [1.447, 10.685, 16.991], [3.992, 0.929, 17.541], [7.891, 8.208, 14.6], [10.066, 7.511, 14.44], [1.526, 1.179, 14.523]]}, "run_times": ["melt and quench of 2 cells with the learned potential PET-MAD, 64 runs (166 atoms): 2,159 to 4,455 s each on 4 vCPUs (AMD EPYC, Intel Xeon).", "r²SCAN relaxation, 127 runs (166 atoms): 387 to 5,953 s each on 16 vCPUs (AMD EPYC, Intel Xeon).", "HSE06 single point, 4 runs (166 atoms): 468 to 1,099 s each on 16 vCPUs (AMD EPYC, Intel Xeon)."]}